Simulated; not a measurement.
{"formula": "CsIn3O5", "space_group": "Pnma", "property": "elastic stiffness", "method": {"name": "r²SCAN, from the stresses under strains of about 1% with the atoms relaxed, at 0 K", "program": "dft", "known_error": "In our tests of r²SCAN on semiconductors and insulators without moments, the bulk modulus was typically 6% from the measured one (167 crystals), and the shear modulus 4%, mostly too high (57)."}, "notes": ["The constants are the independent ones, in Voigt's notation, with x along a and y in the plane of a and b.", "The first three moduli are a polycrystal's, as Hill's means of Reuss's and Voigt's bounds, and they give the sound speeds and the Debye temperature. The hydrostatic bulk modulus is a single crystal's, in the limit of zero pressure. The minimum conductivity is Cahill's estimate of what vibrations alone would carry in the same solid fully disordered, at high temperature, and isn't the crystal's.", "An elastically stable crystal can still have unstable vibrations.", "The remaining notes are on the crystal's structure and ground state.", "The gap of an oxide of Zn, Cd, In or tetravalent Sn in r²SCAN is often half the real one."], "structure": {"cell": {"a": 10.181, "b": 3.358, "c": 16.517}, "sites": [["Cs", "4c", 0.0345, 0.25, 0.121], ["In", "4c", 0.104, 0.25, 0.6652], ["In", "4c", 0.1861, 0.25, 0.3206], ["In", "4c", 0.3557, 0.25, 0.9903], ["O", "4c", 0.0251, 0.25, 0.4237], ["O", "4c", 0.2179, 0.25, 0.5578], ["O", "4c", 0.2283, 0.25, 0.8899], ["O", "4c", 0.3141, 0.25, 0.2205], ["O", "4c", 0.4266, 0.25, 0.7723]], "relaxed_in": "r²SCAN", "starting_structure": "a calculated one from the Materials Project"}, "values": {"bulk_modulus_GPa": 88.1, "shear_modulus_GPa": 34.6, "young_modulus_GPa": 91.8, "poisson_ratio": 0.33, "elastically_stable": true, "elastic_constants_GPa": {"C11": 109, "C12": 51.6, "C13": 68.1, "C22": 204, "C23": 66.0, "C33": 131, "C44": 40.1, "C55": 26.2, "C66": 30.4}, "density_g_per_cm3": 6.56, "hydrostatic_bulk_modulus_GPa": 85.7, "bulk_modulus_bounds_GPa": [85.7, 90.5], "shear_modulus_bounds_GPa": [32.7, 36.5], "universal_anisotropy_index": 0.64, "bulk_over_shear_modulus": 2.55, "young_moduli_along_x_y_z_GPa": [71.4, 167, 81.6], "linear_compressibilities_along_x_y_z_per_TPa": [6.01, 2.29, 3.36], "longitudinal_sound_speed_km_per_s": 4.52, "transverse_sound_speed_km_per_s": 2.3, "mean_sound_speed_km_per_s": 2.57, "debye_temperature_K": 306, "minimum_lattice_thermal_conductivity_W_per_m_K": 0.81}, "ground_state": {"method": "r²SCAN", "program": "dft", "energy_above_hull_meV_per_atom": 0, "magnetic_order": "none"}, "run_times": {"this_property": ["r²SCAN relaxation in a fixed cell for the elastic constants, 7 runs (36 atoms, 42 k-points): from 68 s to 5.0 min (both of those: 5 steps) on 4 vCPUs, summing to 22 min."]}}